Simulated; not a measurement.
{"formula": "Tm2Ni2Sn", "space_group": "P4/mbm", "property": "surface energy and work function", "of": {"face": "(1 1 0)", "termination": "half a plane of Sn, with Tm at 0.79 Å beneath it as cut"}, "method": {"name": "r²SCAN on a slab", "program": "our DFT code", "known_error": "In our r²SCAN tests, work functions were 0.2 eV too low on average and up to 0.7 (37 faces of 16 crystals), and five elements' mean surface energies within 21% of measurement; compounds' are untested."}, "notes": ["The slab has no spin, so any moment that Ni would take up at the face is left out.", "The surface stress is rough: in our test on one face of a metal, it went from 0.8 to 1.9 N/m with the mesh and the thickness.", "The cut leaves half of one plane on each side, and a face that ends in a whole plane can have very different values.", "The cut breaks 21.8 Tm–Sn (3.22 Å), 10.9 Ni–Sn (2.88 Å) and 10.9 Tm–Ni (2.77 Å) bonds per nm², for the two new faces together.", "The slab is bare and stoichiometric. A learned potential (PET-OMat) chose its cut and starting positions, from which r²SCAN relaxed it. A reconstruction may have been missed, and no other thickness was tried.", "The values leave out spin–orbit coupling.", "The remaining notes are on the crystal's structure and ground state.", "A real form can lie above another if it is made at high pressure or temperature. DFT can also misrank two forms, as r²SCAN puts rutile above anatase, and hcp Co above bcc.", "Tm is calculated as trivalent, with its 4f electrons held in the core, so their moment and levels are left out. Its PAW file is pslibrary's, regenerated with an added f projector that was set by agreement with VASP.", "The ground state's values with spin–orbit coupling are our DFT code's without it, plus the changes that VASP finds in r²SCAN, since our DFT code can't add it with our PAW files that hold 4f electrons in the core."], "values": {"surface_energy_J_per_m2": 1.49, "work_function_eV": 4.02, "tensile_surface_stress_averaged_over_directions_N_per_m": 1.2, "outer_atoms_move_out_from_slab_middle_A": {"Sn": -0.11}}, "structure": {"cell": {"a": 7.244, "c": 3.574}, "sites": [["Tm", "4g", 0.1726, 0.6726, 0], ["Ni", "4h", 0.3792, 0.8792, 0.5], ["Sn", "2b", 0, 0, 0.5]], "relaxed_in": "r²SCAN", "starting_structure": "a calculated one from the Materials Project", "slab": {"atoms": 30, "thickness_A": 15.4, "surface_cell": {"a": 3.57, "b": 10.25, "gamma": 90.0}}}, "ground_state": {"method": "r²SCAN", "program": "our DFT code", "energy_above_hull_meV_per_atom": 18, "magnetic_order_without_4f_moments": "none"}, "notes_on_the_results": {"notes": ["Another cut of this face gives 1.45 J/m², as the mean of its two sides.", "The remaining notes are on the crystal's structure and ground state.", "The crystal lies 18 meV per atom above another structure of this formula, one built by analogy with a form of Tm₂Ni₂Pb, in space group Cmmm."]}, "run_times": {"this_property": ["The learned potential PET-OMat, first guess at the structure, which DFT may not use (10 atoms): 14 s on 4 vCPUs (Intel Xeon).", "The learned potential PET-OMat, screening and relaxations of candidate slabs, 3 runs (at most 112 atoms): from 37 s (1 face) to 3.8 min (10 faces) on 16 vCPUs, summing to 5.7 min.", "Our DFT code, r²SCAN relaxation in a fixed cell, 4 runs (cell with vacuum): from 40 s (20 atoms, 55 k-points, 4 steps) to 3.1 min (50 atoms, 20 k-points, 6 steps) on 16 vCPUs (Intel Xeon), summing to 7.3 min.", "Our DFT code, r²SCAN single point, 7 runs: from 31 s (10 atoms, 1,152 k-points) to 5.0 min (50 atoms, 48 k-points, cell with vacuum) on 16 vCPUs (Intel Xeon), summing to 13 min.", "Together these used 6.8 vCPU-hours.", "These runs were for 4 cuts of its faces together."]}}